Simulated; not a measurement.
{"formula": "C13H14N6O6", "space_group": "P-1", "property": "spin–orbit splittings at the band edges", "method": {"name": "r²SCAN with spin–orbit coupling", "program": "dft", "known_error": "In our tests on 11 semiconductors with no atom heavier than tellurium, r²SCAN's split-off energies were typically 5% under the measured ones (in Carrier and Wei, arXiv:cond-mat/0403409), while its gaps are usually too narrow, and its spin splittings have had only one test against measurement (Sakano et al., arXiv:1205.3005)."}, "notes": ["The bands, and so the gap, were made self-consistent with spin–orbit coupling, with no atom moved.", "The crystal has an inversion, which with time reversal keeps every level twofold, so no band's spins are split.", "Coordinates of k are in the reciprocal axes of the conventional cell.", "The remaining notes are on the crystal's structure and ground state.", "In a crystal of molecules, the gap in r²SCAN+rVV10 was typically 35 to 45% narrower than by G₀W₀ in our tests."], "structure": {"cell": {"a": 7.24, "b": 7.844, "c": 13.664, "alpha": 79.85, "beta": 77.64, "gamma": 67.02}, "sites": [["C", "2i", 0.005, 0.2579, 0.4032], ["C", "2i", 0.0614, 0.2565, 0.6916], ["C", "2i", 0.0801, 0.7173, 0.2217], ["C", "2i", 0.0785, 0.9901, 0.7772], ["C", "2i", 0.0916, 0.4075, 0.6258], ["C", "2i", 0.1861, 0.3885, 0.2566], ["C", "2i", 0.1969, 0.1624, 0.9833], ["C", "2i", 0.2888, 0.2445, 0.8909], ["C", "2i", 0.3358, 0.9672, 0.6211], ["C", "2i", 0.3444, 0.521, 0.1013], ["C", "2i", 0.4178, 0.6667, 0.3507], ["C", "2i", 0.4425, 0.1727, 0.8126], ["C", "2i", 0.4473, 0.3303, 0.7465], ["H", "2i", 0.0237, 0.2537, 0.4806], ["H", "2i", 0.1, 0.5297, 0.9103], ["H", "2i", 0.1135, 0.1331, 0.3706], ["H", "2i", 0.1282, 0.8416, 0.7975], ["H", "2i", 0.1508, 0.7282, 0.5968], ["H", "2i", 0.1953, 0.9397, 0.0654], ["H", "2i", 0.2617, 0.5404, 0.0396], ["H", "2i", 0.2903, 0.9848, 0.5477], ["H", "2i", 0.3398, 0.4943, 0.4545], ["H", "2i", 0.3894, 0.8204, 0.6492], ["H", "2i", 0.4143, 0.6249, 0.0886], ["H", "2i", 0.4591, 0.3815, 0.1061], ["H", "2i", 0.456, 0.0213, 0.6147], ["H", "2i", 0.463, 0.971, 0.196], ["O", "2i", 0.0548, 0.2614, 0.0404], ["O", "2i", 0.2213, 0.3937, 0.5493], ["O", "2i", 0.2737, 0.9809, 0.9986], ["O", "2i", 0.2914, 0.2321, 0.2338], ["O", "2i", 0.3033, 0.8077, 0.3888], ["O", "2i", 0.4341, 0.4952, 0.39], ["N", "2i", 0.0397, 0.4198, 0.3435], ["N", "2i", 0.0707, 0.8824, 0.1683], ["N", "2i", 0.1626, 0.0663, 0.693], ["N", "2i", 0.2051, 0.5445, 0.1963], ["N", "2i", 0.2138, 0.4326, 0.8681], ["N", "2i", 0.3073, 0.4884, 0.7817]], "relaxed_in": "r²SCAN+rVV10", "starting_structure": "a measured one from the Crystallography Open Database"}, "values": {"r²SCAN_gap_without_the_coupling_eV": 3.26, "r²SCAN_gap_with_the_coupling_eV": 3.26, "valence_top_at": "zone-boundary point k = (0, 0.5, 0.5)", "conduction_bottom_at": "near k = (0.15, 0.29, −0.1)", "valence_spin_splitting_meV": 0, "valence_spin_splitting_coefficient_α_eV_Å": 0, "conduction_spin_splitting_meV": 0, "conduction_spin_splitting_coefficient_α_eV_Å": 0}, "ground_state": {"method": "r²SCAN+rVV10", "program": "dft", "energy_above_hull_meV_per_atom": 183, "magnetic_order": "none"}, "notes_on_the_results": {"notes": ["Without the coupling, neither edge is a threefold level that lies clear of the other bands, so no split-off energy is given."]}, "run_times": {"this_property": ["r²SCAN single point, 2 runs (78 atoms): 17 s (18 k-points) and 33 s (60 k-points) on 16 vCPUs (Intel Xeon).", "r²SCAN single point with band energies, 2 runs (78 atoms, 18 k-points): 33 s (bands at 52 k-points) and 58 s (bands at 96 k-points) on 16 vCPUs (Intel Xeon).", "r²SCAN+SOC single point with band energies (78 atoms, 18 k-points, with a search for the band edges over many further k-points): 97 s on 16 vCPUs (Intel Xeon).", "Together these used 63 vCPU-minutes."]}}